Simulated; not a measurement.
{"material": "Cu₃Au(111) on AlF₃(01−12) (rhombohedral trifluoride structure)", "family": "metal films on oxides and halides", "design": {"metal": "Cu3Au(111)", "substrate": "AlF3(01-12)"}, "interface": "Cu₃Au(111) on AlF₃(01−12) (rhombohedral trifluoride structure)", "metal_structure": "L1₂", "model": "A clean film on a clean face, at 0 K. It is strained to a common cell with at least six of its atoms to a layer, and never to a smaller one or a multiple of that, even where the two lattices match, so it usually meets the face at many different sites. The work of adhesion is the work to part them, or twice the metal's surface energy if that is less. The contact angle follows from it by the Young–Dupré equation.", "method": "r²SCAN+rVV10 with PAW at 450 eV, in the DFT code. The learned potential PET-MAD searched for the face's reconstruction and the film's placing, and DFT relaxed the lowest that it found, with the ceramic's lower half held and the film's outer layers rigid. There is no dipole correction. Each material's crystal and surface energy, and an insulator's band edges, were calculated once beforehand, and aren't among this design's timed runs.", "check_against_measurements": {"summary": "The work of adhesion was compared with published wetting, mostly read at second hand (Harding 1970, Ogino 1973, Li 1992, Gladkikh 2015, and others). Nearly all is of liquid drops, whose works were divided by 0.78, the median ratio of the liquids' measured tensions to the calculated surface energies. On 46 pairs, changes were 0.73 J/m² off, against 0.84 for predicting none, but changes of substrate alone were no better than predicting none, and Fe, Co and Ni on silica came out about 1 J/m² too low. So the least change is supported only for a change of metal. A single contact angle, fitted to all pairs, does better, at 0.60. Pairs that reacted in the laboratory were left out, though some are allowed here, such as Ti on MgO. The angle was not scored, and the height and the barrier are unchecked. Three pairs that were found later, on Y₂O₃ and BaTiO₃, were missed by 0.4 to 0.6 J/m², and leave those figures nearly as they are. Only 16 of the listed crystals were compared, so the rest are unchecked, as are films of Sb, Bi and compounds.", "properties": {"work of adhesion": {"bar": "missed, with an error in a change of 0.73 J/m² where at most 0.45 was allowed, and 73% of signs right where 80% were needed", "least_change_taken_as_resolved": "0.8 J/m²"}}, "failed": {"a work of adhesion's change between two substrates": "an error in a change of 0.68 J/m², against a bar of 0.45 and 0.60 for predicting no change"}}, "warnings": ["This face is polar, so half of its outermost plane was moved to the slab's other side. A real one may be compensated otherwise.", "The film is perfectly ordered, and none of its elements is let gather at a face. Its contact angle is only formal."], "work_of_adhesion_J_per_m2": 0.44, "work_to_part_J_per_m2": 0.44, "work_to_part_before_sides_relax_J_per_m2": 0.47, "work_to_part_by_PET_MAD_J_per_m2": 0.34, "given_back_as_sides_relax_J_per_m2": {"film": 0.01, "ceramic": 0.03}, "contact_angle_degrees": 137, "metal_surface_energy_J_per_m2": 1.63, "ceramic_surface_energy_mean_of_both_faces_J_per_m2": 1.2, "first_layer_above_highest_ceramic_atom_angstrom": 2.16, "first_layer_to_nearest_ceramic_atom": {"Au–F": {"least_angstrom": 3.22, "mean_angstrom": 3.28, "film_atoms": 2, "film_atoms_near_the_least": 2, "near_means_within_angstrom": 0.35}, "Au–Al": {"least_angstrom": 4.06, "mean_angstrom": 4.09, "film_atoms": 2, "film_atoms_near_the_least": 2, "near_means_within_angstrom": 0.35}, "Cu–F": {"least_angstrom": 2.18, "mean_angstrom": 2.93, "film_atoms": 6, "film_atoms_near_the_least": 2, "near_means_within_angstrom": 0.35}, "Cu–Al": {"least_angstrom": 3.77, "mean_angstrom": 4.18, "film_atoms": 6, "film_atoms_near_the_least": 2, "near_means_within_angstrom": 0.35}}, "in_the_top_angstrom_of_a_cell_of_the_bare_face": "1 F", "area_angstrom2": 48.0, "film_principal_strains": [0.055, -0.0481], "angle_as_laid_between_film_shortest_in_plane_bond_and_face_shortest_repeat_degrees": 27.5, "k_mesh": [5, 3, 1], "electron_barrier_with_HSE06_edges_eV": 2.09, "ceramic_HSE06_gap_on_its_mesh_eV": 10.71, "barrier_range_over_the_middle_atoms_eV": 1.2, "barrier_definition": "The bulk's HSE06 conduction edge, lined up on the electrostatic potential at the slab's middle atoms, less the slab's r²SCAN+rVV10 Fermi level. The range is the span of those atoms' line-ups. That span is between single sites of a thin, relaxed slab, and isn't the mean's error. In 173 test designs the innermost atoms alone moved the mean by at most about 0.25 eV.", "bulk_HSE06_and_r2SCAN_edges_seconds_on_16_CPUs": 45, "crystals": ["AlF₃ is indexed in R-3c, with a = 4.802 Å, c = 12.491 Å, as DFT relaxed it. It started from the Crystallography Open Database's entry 1000467, which PET-MAD relaxed first.", "Cu₃Au is indexed in Pm-3m, with a = 3.716 Å, as DFT relaxed it. It started from the Crystallography Open Database's entry 9013496, which PET-MAD relaxed first."], "structure_relaxed_by_PET_MAD": {"cell_angstrom": [[0.0, 5.002, 0.0], [-9.603, 0.0, 0.0], [0.0, 0.0, 30.03]], "elements": ["F", "F", "F", "F", "F", "F", "Al", "Al", "Al", "Al", "F", "F", "F", "F", "F", "F", "F", "F", "F", "F", "F", "F", "Al", "Al", "Al", "Al", "F", "F", "F", "F", "F", "F", "F", "F", "F", "F", "F", "F", "Al", "Al", "Al", "Al", "F", "F", "F", "F", "F", "F", "Cu", "Cu", "Cu", "Cu", "Cu", "Cu", "Au", "Au", "Cu", "Cu", "Cu", "Cu", "Cu", "Cu", "Au", "Au", "Cu", "Cu", "Cu", "Cu", "Cu", "Cu", "Au", "Au", "Cu", "Cu", "Cu", "Cu", "Cu", "Cu", "Au", "Au"], "positions_angstrom": [[-1.917, 2.199, 5.5], [-6.719, 2.199, 5.5], [-3.512, 0.629, 6.813], [-8.314, 0.629, 6.813], [-3.908, 3.173, 6.856], [-8.71, 3.173, 6.856], [-4.8, 4.584, 7.382], [-9.601, 4.584, 7.382], [-2.433, 2.1, 7.082], [-7.235, 2.1, 7.082], [-1.445, 3.596, 7.564], [-6.246, 3.596, 7.564], [-1.032, 0.99, 7.54], [-5.834, 0.99, 7.54], [-2.861, 2.004, 8.924], [-7.662, 2.004, 8.924], [-4.255, 4.514, 9.027], [-9.056, 4.514, 9.027], [-0.957, 2.928, 10.357], [-5.759, 2.928, 10.357], [-1.443, 0.427, 10.357], [-6.245, 0.427, 10.357], [-2.401, 1.911, 10.707], [-7.202, 1.911, 10.707], [-4.802, 4.412, 10.707], [0.0, 4.412, 10.707], [-3.364, 3.378, 11.115], [-8.166, 3.376, 11.118], [-3.83, 0.888, 11.117], [-8.633, 0.887, 11.116], [-0.473, 4.299, 12.525], [-5.274, 4.326, 12.523], [-1.832, 1.81, 12.416], [-6.639, 1.815, 12.419], [-3.411, 0.31, 13.96], [-8.203, 0.291, 13.899], [-3.847, 2.712, 13.886], [-8.655, 2.698, 13.977], [-4.84, 4.214, 14.302], [-0.042, 4.227, 14.307], [-2.382, 1.739, 14.052], [-7.183, 1.722, 14.055], [-1.511, 3.162, 14.627], [-6.304, 3.147, 14.603], [-1.076, 0.708, 14.63], [-5.889, 0.685, 14.666], [-4.329, 4.064, 15.932], [-9.133, 4.199, 15.941], [-4.621, 6.721, 18.193], [-9.377, 4.298, 18.06], [-6.85, 5.498, 18.162], [-11.647, 3.073, 18.167], [-4.573, 4.265, 18.051], [-9.417, 6.835, 18.183], [-6.979, 2.983, 18.053], [-11.782, 5.588, 18.016], [-6.047, 4.295, 20.217], [-10.894, 6.771, 20.264], [-8.478, 3.038, 20.236], [-3.663, 5.536, 20.232], [-6.094, 6.814, 20.272], [-10.856, 4.291, 20.216], [-8.468, 5.53, 20.234], [-3.666, 3.045, 20.233], [-7.588, 6.794, 22.384], [-12.39, 4.293, 22.384], [-5.188, 3.042, 22.384], [-9.989, 5.544, 22.384], [-7.588, 4.293, 22.384], [-12.39, 6.794, 22.384], [-5.188, 5.544, 22.384], [-9.989, 3.042, 22.384], [-4.387, 6.794, 24.53], [-9.189, 4.293, 24.53], [-6.788, 5.544, 24.53], [-11.59, 3.042, 24.53], [-4.387, 4.293, 24.53], [-9.189, 6.794, 24.53], [-6.788, 3.042, 24.53], [-11.59, 5.544, 24.53]]}, "structure_relaxed_by_DFT": {"cell_angstrom": [[0.0, 5.002, 0.0], [-9.603, 0.0, 0.0], [0.0, 0.0, 30.03]], "elements": ["F", "F", "F", "F", "F", "F", "Al", "Al", "Al", "Al", "F", "F", "F", "F", "F", "F", "F", "F", "F", "F", "F", "F", "Al", "Al", "Al", "Al", "F", "F", "F", "F", "F", "F", "F", "F", "F", "F", "F", "F", "Al", "Al", "Al", "Al", "F", "F", "F", "F", "F", "F", "Cu", "Cu", "Cu", "Cu", "Cu", "Cu", "Au", "Au", "Cu", "Cu", "Cu", "Cu", "Cu", "Cu", "Au", "Au", "Cu", "Cu", "Cu", "Cu", "Cu", "Cu", "Au", "Au", "Cu", "Cu", "Cu", "Cu", "Cu", "Cu", "Au", "Au"], "positions_angstrom": [[-1.917, 2.199, 5.5], [-6.719, 2.199, 5.5], [-3.512, 0.629, 6.813], [-8.314, 0.629, 6.813], [-3.908, 3.173, 6.856], [-8.71, 3.173, 6.856], [-4.8, 4.584, 7.382], [-9.601, 4.584, 7.382], [-2.433, 2.1, 7.082], [-7.235, 2.1, 7.082], [-1.445, 3.596, 7.564], [-6.246, 3.596, 7.564], [-1.032, 0.99, 7.54], [-5.834, 0.99, 7.54], [-2.861, 2.004, 8.924], [-7.662, 2.004, 8.924], [-4.255, 4.514, 9.027], [-9.056, 4.514, 9.027], [-0.957, 2.928, 10.357], [-5.759, 2.928, 10.357], [-1.443, 0.427, 10.357], [-6.245, 0.427, 10.357], [-2.401, 1.911, 10.707], [-7.202, 1.911, 10.707], [-4.802, 4.412, 10.707], [0.0, 4.412, 10.707], [-3.357, 3.386, 11.062], [-8.158, 3.386, 11.064], [-3.838, 0.897, 11.062], [-8.641, 0.897, 11.064], [-0.447, 4.309, 12.479], [-5.248, 4.329, 12.48], [-1.873, 1.814, 12.406], [-6.673, 1.814, 12.406], [-3.4, 0.319, 13.905], [-8.19, 0.311, 13.865], [-3.829, 2.73, 13.845], [-8.639, 2.723, 13.898], [-4.814, 4.225, 14.29], [-0.013, 4.236, 14.289], [-2.38, 1.747, 14.085], [-7.18, 1.737, 14.082], [-1.482, 3.181, 14.561], [-6.284, 3.175, 14.531], [-1.046, 0.712, 14.554], [-5.855, 0.698, 14.595], [-4.306, 4.066, 15.896], [-9.104, 4.199, 15.899], [-4.621, 6.736, 18.106], [-9.402, 4.278, 18.062], [-6.864, 5.494, 18.099], [-11.667, 3.066, 18.101], [-4.598, 4.286, 18.056], [-9.424, 6.817, 18.104], [-6.988, 2.977, 18.002], [-11.793, 5.584, 17.969], [-6.072, 4.272, 20.166], [-10.885, 6.778, 20.192], [-8.486, 3.039, 20.168], [-3.672, 5.527, 20.166], [-6.081, 6.79, 20.198], [-10.879, 4.298, 20.162], [-8.472, 5.534, 20.171], [-3.671, 3.031, 20.17], [-7.599, 6.786, 22.309], [-12.4, 4.285, 22.309], [-5.198, 3.034, 22.309], [-10.0, 5.535, 22.309], [-7.599, 4.285, 22.309], [-12.4, 6.786, 22.309], [-5.198, 5.535, 22.309], [-10.0, 3.034, 22.309], [-4.398, 6.786, 24.454], [-9.199, 4.285, 24.454], [-6.799, 5.535, 24.454], [-11.6, 3.034, 24.454], [-4.398, 4.285, 24.454], [-9.199, 6.786, 24.454], [-6.799, 3.034, 24.454], [-11.6, 5.535, 24.454]]}, "run_times": ["search of a film's placings with PET-MAD (80 atoms): 72 s on 16 vCPUs (AMD EPYC).", "r²SCAN+rVV10 relaxation of a slab, 5 runs (32 to 80 atoms): 55 to 147 s each on 16 vCPUs (AMD EPYC, Intel Xeon).", "r²SCAN+rVV10 levels of a slab (80 atoms): 53 s on 16 vCPUs (AMD EPYC)."]}